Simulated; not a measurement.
{"formula": "Sc3Ga5", "space_group": "Pnma", "property": "electric field gradients and quadrupole couplings", "method": {"name": "r²SCAN", "program": "dft", "known_error": "In our tests on 74 crystals, 83 quadrupole couplings of various elements lay typically 10% from the measured ones, and within 25% four times in five, though small ones can be far off."}, "notes": ["The gradients are for atoms at rest. Vzz is the tensor's principal value of largest size. A coupling is the size of eQVzz/h, for the isotope's tabulated quadrupole moment Q (Stone, IAEA, INDC(NDS)-0833, 2021). A site's number counts its element's sites in the structure's order."], "caution": "Some of these results are doubtful; see the notes after them.", "structure": {"cell": {"a": 10.941, "b": 9.209, "c": 5.727}, "sites": [["Sc", "4c", 0.0688, 0.25, 0.1506], ["Sc", "8d", 0.1466, 0.506, 0.6084], ["Ga", "4c", 0.0059, 0.25, 0.6186], ["Ga", "4c", 0.2508, 0.25, 0.8383], ["Ga", "4c", 0.2952, 0.25, 0.3801], ["Ga", "8d", 0.0937, 0.5501, 0.1241]], "relaxed_in": "r²SCAN", "starting_structure": "a calculated one from the Materials Project"}, "values": {"sites": {"Sc1": {"Vzz_1e21_V_per_m2": 0.47, "asymmetry": 0.26, "isotope": "45Sc", "quadrupole_coupling_size_MHz": 2.49, "highest_NQR_line_MHz": 0.531}, "Sc2": {"Vzz_1e21_V_per_m2": -0.93, "asymmetry": 0.64, "isotope": "45Sc", "quadrupole_coupling_size_MHz": 4.92, "highest_NQR_line_MHz": 1.01}, "Ga1": {"Vzz_1e21_V_per_m2": 7.33, "asymmetry": 0.42, "Vzz_axis": "at 70° to its shortest bond (to Ga)", "isotope": "69Ga", "quadrupole_coupling_size_MHz": 30.3, "highest_NQR_line_MHz": 15.6}, "Ga2": {"Vzz_1e21_V_per_m2": -5.0, "asymmetry": 0.61, "Vzz_axis": "along b", "isotope": "69Ga", "quadrupole_coupling_size_MHz": 20.7, "highest_NQR_line_MHz": 11.0}, "Ga3": {"Vzz_1e21_V_per_m2": 4.24, "asymmetry": 0.02, "Vzz_axis": "along c (towards a neighbouring Ga)", "isotope": "69Ga", "quadrupole_coupling_size_MHz": 17.5, "highest_NQR_line_MHz": 8.77}, "Ga4": {"Vzz_1e21_V_per_m2": 3.36, "asymmetry": 0.9, "Vzz_axis": "at 50° to its shortest bond (to Ga)", "isotope": "69Ga", "quadrupole_coupling_size_MHz": 13.9, "highest_NQR_line_MHz": 7.82}}}, "ground_state": {"method": "r²SCAN", "program": "dft", "energy_above_hull_meV_per_atom": 0, "magnetic_order": "none"}, "notes_on_the_results": {"notes": ["By Löwdin's projections, Ga1's p orbital along the axis of Vzz holds 0.67 electrons, and the two across it 0.86 each on average; Ga2's p orbital along the axis of Vzz holds 0.84 electrons, and the two across it 0.70 each on average; Ga3's p orbital along the axis of Vzz holds 0.70 electrons, and the two across it 0.83 each on average. These counts move charge from anions to cations, so they compare only between sites with like neighbours, and to about 0.03 electron. In our tests an imbalance of under 0.2 electron followed the gradient poorly.", "At Sc1 and Sc2, a coarser mesh of k-points may change the gradient by up to a quarter, or by 0.04 × 10²¹ V/m² where it is small.", "Where the asymmetry is near 1, Vzz's sign and axis say little."]}, "run_times": {"this_property": ["r²SCAN single point with electric field gradients, 2 runs (32 atoms): 33 s (96 k-points) and 48 s (200 k-points) on 16 vCPUs (AMD EPYC).", "r²SCAN single point (32 atoms, 168 k-points): 68 s on 16 vCPUs (AMD EPYC).", "Together these used 40 vCPU-minutes."]}}